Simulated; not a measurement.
{"formula": "GdGaO3", "space_group": "Pnma", "property": "surface energy and band edges", "of": {"face": "(0 0 1)", "termination": "O, with 2 O at 1.08 Å and Gd at 2.06 Å beneath it as cut"}, "method": {"name": "r²SCAN on a slab, with HSE06 for the band edges that are marked so", "program": "dft", "known_error": "Magnets with a gap are untested, and on ten faces of other crystals ionisation energies were on average 0.8 eV too low in r²SCAN and 0.4 eV off in HSE06, and up to 1.7 and 1.1 too low."}, "notes": ["The slab was started in the crystal's magnetic order, and no other was tried at the face.", "The band edges are the crystal's own, and leave out the face's states in the gap.", "The moments are sizes, for each element's outermost atoms, however deep those lie. Each is within a sphere whose radius is about 0.4 of its atom's shortest bond, so a change in that bond at the face changes the value by that alone.", "The cut isn't flat, but goes round some atoms.", "The slab's atoms weren't shaken in DFT, so any distortion that orders the orbitals at the face may have been missed. In our tests with a U on six faces whose ions have a choice of orbitals, shaking lowered two surface energies, by 12 and 23%.", "The slab is bare and stoichiometric. A learned potential (PET-OMat, with Tb for Gd) chose its cut and starting positions, from which r²SCAN relaxed it, with its middle held. A reconstruction may have been missed.", "The remaining notes are on the crystal's structure and ground state.", "The gap in r²SCAN is typically 20 to 30% too narrow, by our tests.", "r²SCAN can choose the wrong magnetic order, or give one to a crystal that really has none."], "caution": "Some of these results are doubtful; see the notes after them.", "values": {"surface_energy_J_per_m2": 1.51, "ionisation_energy_eV": 6.24, "electron_affinity_eV": 1.6, "ionisation_energy_hse06_eV": 6.93, "electron_affinity_hse06_eV": 1.22, "gap_at_face_eV": 3.07, "filled_surface_states_above_valence_top_eV": 0.15, "empty_surface_states_below_conduction_bottom_eV": 1.43, "tensile_surface_stress_averaged_over_directions_N_per_m": 4.0, "outer_atoms_move_out_from_slab_middle_A": {"O": -1.53}, "moment_within_spheres_of_topmost_atoms_μB": {"Gd": 6.83}, "their_moment_within_spheres_in_the_crystal_μB": {"Gd": 6.86}}, "structure": {"cell": {"a": 5.539, "b": 7.613, "c": 5.322}, "sites": [["Gd", "4c", 0.0604, 0.25, 0.4845], ["Ga", "4a", 0, 0, 0], ["O", "4c", 0.4715, 0.25, 0.5965], ["O", "8d", 0.2009, 0.5502, 0.7005]], "relaxed_in": "r²SCAN", "starting_structure": "a calculated one from the Materials Project", "slab": {"atoms": 60, "thickness_A": 16.0, "surface_cell": {"a": 5.54, "b": 7.61, "gamma": 90.0}}}, "ground_state": {"method": "r²SCAN", "program": "dft", "energy_above_hull_meV_per_atom": 24, "magnetic_order": "antiferromagnetic"}, "notes_on_the_results": {"notes": ["Relaxing forms new Ga–O bonds of 1.99 Å in place of severed ones.", "It moves O atoms by up to 2.9 Å, so the values are of a face that has rearranged, and may no longer end as it was cut.", "The surface stress isn't converged with thickness: a thinner slab gives 1.7 N/m.", "The cut breaks 19.0 Ga–O (1.98 Å) and 14.2 Gd–O (2.35 to 2.52 Å) bonds per nm², for the two new faces together.", "The remaining notes are on the crystal's structure and ground state.", "Learned potentials relaxed some other structures of this formula and put them higher, and DFT didn't calculate them, so one may still be lower."]}, "run_times": {"this_property": ["The learned potential PET-OMat, first guess at the structure, which DFT may not use (20 atoms): 13 s on 4 vCPUs (AMD EPYC).", "The learned potential PET-OMat, screening and relaxations of candidate slabs, 5 runs: from 51 s (at most 96 atoms, 1 face) to 4.1 min (at most 96 atoms, 11 faces) on 16 vCPUs, summing to 14 min.", "r²SCAN relaxation in a fixed cell, 6 runs (spin-polarised, cell with vacuum): from 3.7 min (40 atoms, 12 k-points, 6 steps) to 33 min (100 atoms, 8 k-points, 6 steps) on 16 vCPUs (AMD EPYC), summing to 85 min.", "r²SCAN single point, 8 runs (spin-polarised, cell with vacuum): from 57 s (40 atoms, 12 k-points) to 10 min (100 atoms, 12 k-points) on 16 vCPUs, summing to 26 min.", "r²SCAN single point, 4 runs (spin-polarised): from 1.9 min (20 atoms, 60 k-points) to 3.5 min (40 atoms, 6 k-points, cell with vacuum) on 4 vCPUs (Intel Xeon), summing to 9.4 min.", "r²SCAN single point with band energies, 3 runs (12 k-points, spin-polarised, cell with vacuum): from 7.7 min (60 atoms, bands at 29 k-points) to 42 min (100 atoms, bands at 18 k-points) on 16 vCPUs, summing to 62 min.", "r²SCAN single point with band energies, 2 runs (20 atoms, bands at 1 k-point, spin-polarised): 31 s (24 k-points) and 36 s (32 k-points) on 4 vCPUs (AMD EPYC).", "HSE06 single point with band energies (20 atoms, 24 k-points, bands at 3 k-points, spin-polarised): 4.2 min on 16 vCPUs (AMD EPYC).", "HSE06 single point, 2 runs (40 atoms, 6 k-points, spin-polarised, cell with vacuum): 19 to 29 min each on 16 vCPUs (AMD EPYC).", "HSE06 single point, unfinished (60 atoms, 6 k-points, spin-polarised, cell with vacuum): 5.0 h on 16 vCPUs (AMD EPYC).", "Together these used 144 vCPU-hours.", "These runs were for 3 cuts of its faces together."]}}